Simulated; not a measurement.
{"formula": "La3CuSnSe7", "space_group": "P6_3", "property": "lattice thermal conductivity", "of": {"temperature_K": 600}, "method": {"name": "the phonons' Boltzmann equation with three-phonon, four-phonon and isotope scattering, and wave-like tunnelling between branches, on forces from r²SCAN+rVV10", "program": "The DFT code, phono3py 4.13 and FourPhonon 1.3, with our own scripts for the force constants", "known_error": "In our test of r²SCAN near 300 K on 7 crystals with such strongly damped phonons, it was typically a factor of 1.4 from the measured value, and mostly too low."}, "notes": ["The crystal is taken as perfectly ordered, and any mixing of its elements on one kind of site, as in a solid solution, would usually lower the conductivity, and greatly if their masses differ widely.", "The conductivity is a mean over directions, for the perfect lattice as it is at 0 K, whether or not that survives to this temperature.", "The force constants were fitted to the forces in 58 randomly displaced supercells, with Born charges found by perturbation theory with r²SCAN.", "The strongest bonds set the cubic forces' share, which says little of a loosely held atom.", "The carriers' medians are weighted by the heat that each mode carries, and that of the free path needn't be the product of the other two. These medians follow whichever modes still carry the heat, so more scattering can raise them.", "Branches are counted from the lowest at each wavevector.", "The phonons' mesh has 275 wavevectors, and a listed mode's share of the heat is that of all its equivalent wavevectors together. The modes nearest Γ also stand for the longer waves that the mesh misses, so their shares, and those of the lowest frequencies, depend on the mesh.", "Tunnelling between branches is in the conductivity, and is left out of the shares of the heat and of the medians.", "An element's sites are numbered in the order in which the structure lists them.", "Wavevectors q are in the reciprocal axes of the conventional cell.", "The values leave out spin–orbit coupling.", "The remaining notes are on the crystal's structure and ground state.", "r²SCAN+rVV10 puts Cu's and Ag's filled d levels too high, so such a compound's gap is typically 0.6 to 1.1 eV too narrow, and can close."], "caution": "Some of these results are doubtful; see the notes after them.", "values": {"conductivity_W_per_m_K": 0.72, "conductivity_by_axis_W_per_m_K": {"a": 0.71, "b": 0.71, "c": 0.73}, "isotopically_pure_conductivity_W_per_m_K": 0.72, "conductivity_in_100_nm_grains_W_per_m_K": 0.61, "conductivity_by_axis_within_one_100_nm_grain_W_per_m_K": {"a": 0.6, "b": 0.6, "c": 0.62}, "frequency_below_which_heat_is_carried_in_100_nm_grains_cm-1": {"50%": 33, "90%": 86}, "percent_of_heat_by_the_lowest_three_branches_in_100_nm_grains": 76, "lattice_thermal_diffusivity_mm2_per_s": 0.46, "isochoric_heat_capacity_MJ_per_m3_K": 1.57, "heat_carriers": {"median_free_path_nm": 21, "median_speed_km_per_s": 2.0, "median_lifetime_ps": 8.8, "percent_of_heat_capacity_that_carries_half_the_heat": 0.39}, "frequency_below_which_heat_is_carried_cm-1": {"50%": 29, "90%": 72}, "percent_of_heat_by_frequency_cm-1": {"0 to 20": 30, "20 to 40": 44, "40 to 60": 13, "60 to 80": 4, "80 to 100": 3, "100 to 120": 2, "over 120": 4}, "percent_of_heat_by_branch": {"1": 24, "2": 32, "3": 24, "4": 3, "5": 2, "6": 1, "7 to 72": 14}, "modes_that_carry_the_most_heat": [{"branch": 3, "at": "q = (1/5, 0, 1/11)", "equivalent_wavevectors": 12, "frequency_cm-1": 33, "speed_km_per_s": 3.4, "lifetime_ps": 9.0, "percent_of_heat": 9.7}, {"branch": 3, "at": "q = (1/5, 0, 0)", "equivalent_wavevectors": 6, "frequency_cm-1": 28, "speed_km_per_s": 3.4, "lifetime_ps": 11, "percent_of_heat": 7.4}, {"branch": 2, "at": "q = (1/5, 0, 1/11)", "equivalent_wavevectors": 12, "frequency_cm-1": 19, "speed_km_per_s": 2.1, "lifetime_ps": 17, "percent_of_heat": 6.9}, {"branch": 1, "at": "q = (1/5, 0, 0)", "equivalent_wavevectors": 6, "frequency_cm-1": 16, "speed_km_per_s": 2.1, "lifetime_ps": 23, "percent_of_heat": 6.2}, {"branch": 2, "at": "q = (1/5, 0, 0)", "equivalent_wavevectors": 6, "frequency_cm-1": 16, "speed_km_per_s": 2.1, "lifetime_ps": 20, "percent_of_heat": 5.0}, {"branch": 1, "at": "q = (1/5, 0, 1/11)", "equivalent_wavevectors": 12, "frequency_cm-1": 17, "speed_km_per_s": 1.9, "lifetime_ps": 12, "percent_of_heat": 3.8}, {"branch": 2, "at": "q = (1/5, 0, 2/11)", "equivalent_wavevectors": 12, "frequency_cm-1": 26, "speed_km_per_s": 2.0, "lifetime_ps": 11, "percent_of_heat": 3.0}, {"branch": 2, "at": "q = (0, 0, 1/11)", "equivalent_wavevectors": 2, "frequency_cm-1": 11, "speed_km_per_s": 2.2, "lifetime_ps": 48, "percent_of_heat": 2.8}], "heat_capacity_weighted_anharmonic_linewidth_percent_of_frequency": 4.8, "that_linewidth_without_four_phonon_scattering_percent": 2.5, "cubic_forces_at_classical_thermal_displacements_percent_of_harmonic": 26, "four_phonon_percent_of_heat_carrying_phonons_scattering": 9, "tunnelling_percent_of_conductivity": 29}, "structure": {"cell": {"a": 10.719, "c": 6.313}, "sites": [["La", "6c", 0.1372, 0.3561, 0], ["Cu", "2a", 0, 0, 0.4624], ["Sn", "2b", "1/3", "2/3", 0.5805], ["Se", "2b", "1/3", "2/3", 0.1865], ["Se", "6c", 0.0858, 0.5702, 0.7452], ["Se", "6c", 0.099, 0.2532, 0.475]], "relaxed_in": "r²SCAN+rVV10", "starting_structure": "a calculated one from the Materials Project"}, "ground_state": {"method": "r²SCAN+rVV10", "program": "dft", "energy_above_hull_meV_per_atom": 0, "magnetic_order": "none"}, "notes_on_the_results": {"notes": ["The conductivity would be 8% higher without four-phonon scattering, and unchanged in the relaxation-time approximation.", "Our own correction for the longest sound waves, which phono3py's mesh samples poorly, gives 13% of the conductivity.", "The grains' walls are taken to scatter every phonon. The conductivity in grains includes 0.21 W/(m K) of tunnelling, which was calculated again with the walls' scattering added to the modes' widths. The values by axis within one grain include tunnelling.", "Tunnelling isn't calculated again for the mean values without four-phonon scattering and with one isotope of each element, but is held at 0.21 W/(m K).", "By the fitted force constants, the lowest optical mode at Γ is 39 cm⁻¹, moving the atoms mostly perpendicular to c, with 61% of its kinetic energy on La and 35% on Se (22% on Se3 and 12% on Se2); and the lowest mode of the waves that double the cell, at M, is 33 cm⁻¹, moving the atoms mostly perpendicular to c, with 46% of its kinetic energy on La, 40% on Se (22% on Se2 and 15% on Se3) and 13% on Sn. Under 40 cm⁻¹ the fit can be off by tens of cm⁻¹, and can hide a weak instability. A mode can be low because its atoms are heavy, so these shares needn't show which atom is held most loosely.", "At 600 K its phonons are strongly damped. Heat then also shifts their frequencies, which is left out, and can change the value by a third or more.", "A separate calculation of its harmonic spectrum, by frozen waves, found no imaginary mode at its own wavevectors."]}, "run_times": {"this_property": ["Drawing of randomly displaced supercells: 2 s on 4 vCPUs (AMD EPYC).", "r²SCAN+rVV10 single point, 62 runs: from 16 s (96 atoms, 2 k-points) to 1.8 min (120 atoms, 2×2×2 k-mesh) on 16 vCPUs (AMD EPYC), summing to 45 min.", "r²SCAN DFPT permittivity and Born charges with their ground state (24 atoms, 45 k-points, further k-points of its own for the field's response): 12 min on 4 vCPUs (Intel Xeon Platinum 8259CL).", "phono3py and FourPhonon, phonon Boltzmann transport with three-phonon scattering and randomly sampled four-phonon processes, after a fit of force constants to given forces (24 atoms, 275 three-phonon q-points): 3.4 min on 16 vCPUs (AMD EPYC).", "Together these used 14 vCPU-hours."]}}